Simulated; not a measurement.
{"formula": "CsNaMn2Br6", "space_group": "C2/c", "property": "relaxed structure and formation energy", "method": {"name": "r²SCAN+U+rVV10 (U = 1.7 eV on Mn)", "program": "dft", "known_error": "On oxides and halides with a U in our tests, it missed measured formation enthalpies by 0.03 eV per atom and volumes by 2% on average. Its competing phases and elements may have used any of our builds. Put on one zero, their energies agreed within 0.13 meV per atom in nine of ten, but about one magnetic run in fifty ended in another state."}, "notes": ["A learned potential took the relaxation's first steps, and DFT finished it. No distortion of lower symmetry was looked for, except any that an order of spins or orbitals brings, so the crystal may be unstable against one.", "The hull is built from a list of measured and predicted phases of these elements, in the same method. Most of those were relaxed by a learned potential and then loosely by DFT, which in a few left the potential's cell as it was.", "The energies of the metals with a U, and of O₂, F₂ and Cl₂, each have a shift that is fitted to measured formation enthalpies.", "A label such as Br1 counts that element's sites, in the structure's order.", "The formation energy is relative to bcc Cs, bcc Na, Mn's fitted energy and solid Br₂.", "Our list of phases has no other structure of this formula, so none was compared.", "In our tests on five chlorides and bromides, the gap in r²SCAN with a U was up to 1.5 eV too narrow.", "r²SCAN+U+rVV10 can choose the wrong magnetic order, or give one to a crystal that really has none."], "structure": {"cell": {"a": 14.356, "b": 12.91, "c": 7.641, "beta": 106.28}, "sites": [["Cs", "4e", 0, 0.1919, 0.25], ["Na", "4e", 0, 0.5978, 0.25], ["Mn", "8f", 0.2167, 0.0959, 0.7721], ["Br", "8f", 0.1054, 0.423, 0.1357], ["Br", "8f", 0.1339, 0.0284, 0.0073], ["Br", "8f", 0.1592, 0.2744, 0.6858]], "relaxed_in": "r²SCAN+U+rVV10 (U = 1.7 eV on Mn)", "before_relaxation": {"source": "a calculated one from the Alexandria database", "space_group": "C2/c", "cell": {"a": 14.576, "b": 13.39, "c": 7.886, "beta": 106.31}, "sites": [["Cs", "4e", 0, 0.1922, 0.25], ["Na", "4e", 0, 0.5967, 0.25], ["Mn", "8f", 0.2163, 0.0917, 0.7802], ["Br", "8f", 0.108, 0.4231, 0.1339], ["Br", "8f", 0.1399, 0.025, 0.0155], ["Br", "8f", 0.152, 0.2596, 0.6938]]}}, "values": {"formation_energy_eV_per_atom": -1.485, "energy_above_hull_meV_per_atom": 74, "band_gap_eV": 4.31, "gap_is_direct": true, "least_direct_gap_eV": 4.31, "density_g_per_cm3": 3.64, "volume_Å3_per_atom": 33.99, "magnetic_order": "antiferromagnetic", "kind_of_order_is_decided_in_this_method": true, "net_moment_μB_per_formula_unit": 0.0, "dimensions_of_bonding": 3, "is_polar": false, "nearest_neighbours_Å": {"Mn–Br": 2.46, "Na–Br": 2.92, "Cs–Br": 3.56}, "neighbours": {"Cs": "8 Br at 3.56 to 3.69 Å", "Na": "6 Br (2 at 2.92, 2 at 2.97 and 2 at 2.98 Å) [NaBr₆ octahedron, angles 78 to 112°]", "Mn": "4 Br at 2.46 to 2.59 Å [MnBr₄ tetrahedron, angles 98 to 114°]", "Br1": "1 Mn at 2.46 Å, 2 Na at 2.92 and 2.98 Å and 1 Cs at 3.56 Å", "Br2": "2 Mn at 2.57 and 2.59 Å (124° apart) and 2 Cs at 3.68 and 3.69 Å", "Br3": "1 Mn at 2.47 Å, 1 Na at 2.97 Å and 1 Cs at 3.63 Å"}, "lowest_mixture_of_other_formulas": [{"formula": "CsMnBr3", "space_group": "P6_3/mmc", "share_of_atoms": 0.5, "formation_energy_eV_per_atom": -1.643, "structure_is_from": "the Materials Project"}, {"formula": "MnBr2", "space_group": "P-3m1", "share_of_atoms": 0.3, "formation_energy_eV_per_atom": -1.259, "structure_is_from": "the Materials Project"}, {"formula": "NaBr", "space_group": "Fm-3m", "share_of_atoms": 0.2, "formation_energy_eV_per_atom": -1.8, "structure_is_from": "the Materials Project"}], "energy_above_that_mixture_meV_per_atom": 74}, "notes_on_the_results": {"notes": ["Through its 6 Br, Na shares edges with 2 Na, and corners with 6 Mn. Through its 4 Br, Mn shares corners with 3 Na and 2 Mn (Mn–Br–Mn 124°). That count leaves out Cs.", "Occupations of the d shells' natural orbitals, out of 1 for each spin, with U = 1.7 eV on Mn: Mn, majority 1.00 × 3, 0.99 × 2 and minority 0.08, 0.07 × 2, 0.03 × 2.", "The band gap is direct, at Γ."]}, "run_times": {"relaxation_and_ground_state": ["The learned potential PET-OMat, first guess at the structure, which DFT may not use (20 atoms): 11 s on 4 vCPUs (AMD EPYC).", "r²SCAN+U+rVV10 single point, 14 runs (spin-polarised): from 5 s (20 atoms, 12 k-points) to 44 s (20 atoms, 60 k-points) on 16 vCPUs, summing to 3.7 min.", "r²SCAN+U+rVV10 relaxation (20 atoms, 12 k-points, spin-polarised, 9 steps): 36 s on 16 vCPUs (Intel Xeon).", "r²SCAN+U+rVV10 single point with band energies, 2 runs (20 atoms, 60 k-points, spin-polarised): 60 s (bands at 5 k-points) and 77 s (bands at 58 k-points) on 16 vCPUs (Intel Xeon).", "Together these used 1.8 vCPU-hours."]}}